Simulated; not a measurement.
{"formula": "CaPtAl", "space_group": "Pnma", "property": "pair of antisites", "of": {"defect": "Al and Ca on each other's sites", "charge": 0}, "method": {"name": "r²SCAN supercell, relaxed in a fixed cell", "program": "dft", "known_error": "It wasn't checked against measurement; in our tests larger cells changed it by up to 0.52 eV, and may change it by more where the two atoms aren't neighbours or leave their sites."}, "notes": ["Two nearby atoms of unlike elements, from among Al, Ca and Pt, were exchanged in a supercell of 48 atoms that repeats every 10.6 Å, and all atoms were relaxed in the fixed cell.", "The values leave out spin–orbit coupling."], "caution": "The crystal's structure or ground state is in some doubt; see the notes after the results.", "structure": {"cell": {"a": 7.142, "b": 4.278, "c": 7.814}, "sites": [["Ca", "4c", 0.0246, 0.25, 0.1754], ["Pt", "4c", 0.2866, 0.25, 0.8802], ["Al", "4c", 0.1409, 0.25, 0.5627]], "relaxed_in": "r²SCAN", "starting_structure": "a measured one from the Crystallography Open Database"}, "values": {"energy_to_exchange_two_nearby_atoms_eV": 1.58}, "ground_state": {"method": "r²SCAN", "program": "dft", "energy_above_hull_meV_per_atom": 0, "magnetic_order": "none"}, "notes_on_the_results": {"notes": ["The cheapest pair that stays exchanged is Al–Ca (3.31 Å), whose exchange takes 1.58 eV.", "The mean distance to the atoms that were nearest to each site goes from 2.63 to 2.84 Å with Ca on Al's site (4 Pt) and from 3.15 to 3.10 Å with Al on Ca's site (5 Pt, 1 Ca and 5 Al, which end at 2.56 to 3.53 Å). Those atoms are each site's nearest before the swap, and needn't be so afterwards. The distances that shorten by 0.4 Å or more, to under 3.6 Å, are 1 Al–Pt from 2.97 to 2.56 Å and 1 Al–Ca from 3.76 to 3.28 Å.", "A learned potential (PET-OMat) gave DFT its first guesses, and found no other low minimum by pushing the atoms around this pair, leaving aside any in which it goes back. Also relaxed: Al–Ca (3.19 Å), 0.19 eV higher; Al–Ca (3.33 Å), 0.31 eV higher; Al–Ca (3.14 Å), 0.42 eV higher; Al–Pt (2.62 Å), 0.53 eV higher; Al–Pt (2.57 Å), 0.54 eV higher; Al–Pt (2.69 Å), 0.64 eV higher; Ca–Pt (3.87 Å), 3.63 eV higher. Part of that comparison is only on the relaxation's coarser k-points. Ca–Pt (2.97 Å), Ca–Pt (2.99 Å) and Ca–Pt (3.12 Å) don't count, since on relaxing one of the two atoms goes back to its own site.", "The remaining notes are on the crystal's structure and ground state.", "Learned potentials relaxed some other structures of this formula and put them higher, and DFT didn't calculate them, so one may still be lower."]}, "run_times": {"this_property": ["The learned potential PET-OMat, relaxations of a supercell with an antisite pair, 2 runs (48 atoms): 23 s (1 defect position) and 25 s (10 defect positions) on 16 vCPUs (Intel Xeon).", "r²SCAN relaxation in a fixed cell, 13 runs (48 atoms, 16 k-points): from 27 s (4 steps) to 92 s (15 steps) on 16 vCPUs (AMD EPYC), summing to 9.4 min.", "r²SCAN single point, 25 runs: from 14 s (12 atoms, 768 k-points) to 1.9 min (48 atoms, 192 k-points) on 16 vCPUs (AMD EPYC), summing to 24 min.", "r²SCAN single point (12 atoms, 64 k-points): 14 s on 4 vCPUs (AMD EPYC).", "Together these used 9.1 vCPU-hours.", "Its runs, timed or not, include those on the perfect crystal."]}}